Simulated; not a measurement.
{"material": "amorphous Ge₁₄Te₈₆", "family": "selector and phase-change alloys", "design": {"base": "Te", "second": "Ge", "second_percent": 14, "third": null, "third_percent": 0, "fourth": null, "fourth_percent": 0}, "nominal_atomic_percent": {"Ge": 14.0, "Te": 86.0}, "method": "One cell of this glass, which learned potentials quenched from the melt and DFT then relaxed. One cell's values scatter about the glass's. The melts were cooled under a load, which was chosen to bring six trial glasses near their measured densities. So fast a quench leaves more disorder than a real glass has, and the composition may really crystallise or unmix. The cells were relaxed in r²SCAN+rVV10 at one k-point, without spin, first by VASP and then more tightly by our DFT code, which moved this cell's atoms by up to 1.21 Å. The density, the neighbours, the spectrum and HSE06's levels are our DFT code's, of the cells as it left them. The moduli, the formation energy and any dielectric constant are VASP's, of the cells as VASP had left them. A cell counts as relaxed if no force is over 0.15 eV/Å. A learned potential proposes how the ions follow a strain or a field, and directions in which it slides are pinned. That can leave one cell's modulus a fifth too high. The moduli are Voigt's averages, an upper bound. Neighbours are counted within 0.4 Å of the sum of their covalent radii but not across four-membered rings, and their means are over the atoms. The mean bond length averages each kind of bond's median. The formation energy is from the elements' crystals and molecules, whose runs had their own cutoff and k-meshes, with no correction. The electrons' responses are plain r²SCAN's. The spectrum is our DFT code's, of independent electrons on a 2×2×2 mesh, with the empty bands raised by HSE06's shift. Tauc's line is fitted where α is 100,000 to 400,000 per cm. The index is at 1550 nm, from that spectrum alone. The index leaves out the defects' absorption, below the Tauc gap or under 0.25 eV in r²SCAN. A nearly gapless cell's index can be a fifth from the others'. The gap between a cell's HSE06 levels is left out where its gap at Γ in r²SCAN+rVV10 is under 0.25 eV, as such a cell may have a lower state with spin.", "check_against_measurements": {"summary": "Against measurements on chalcogenide films and glasses, this method's mean error, and its root-mean-square error in a change, were: density 3% low and 4% (32 cases, and 1 with no value); Young's modulus 14% low and 20% (32 cases); index 7% high and 11% (18 cases); dielectric constant κ 4% high and 24% (8 cases, and 2 with no value); Tauc gap 22% low and 29% (27 cases). Over amorphous materials of all sorts, they were 1% high and 2% for 50 bond lengths, and 1% high and 13% for 53 coordination numbers. Between like materials the Tauc gap did no better than predicting no change. There were too few cases to judge dielectric constant κ. No formation energy or thermal conductivity was compared. The check didn't have our DFT code's relaxation, spectra and levels, so the errors with those are untested.", "properties": {"density": {"bar": "met", "least_change_taken_as_resolved": "10%"}, "Young's modulus": {"bar": "missed, with an error in a change of 20%, against a bar of 13% and 44% for predicting no change", "least_change_taken_as_resolved": "22%"}, "refractive index": {"bar": "missed, with an error in a change of 11%, against a bar of 3.5% and 22% for predicting no change", "least_change_taken_as_resolved": "13%"}, "mean bond length": {"bar": "missed, with an error in a change of 2.7% among films, against a bar of 2% and 22% for predicting no change", "least_change_taken_as_resolved": "4%"}, "mean coordination number": {"bar": "missed, with an error in a change of 13% (15% among films), against a bar of 10% and 69% for predicting no change", "least_change_taken_as_resolved": "17%"}}, "failed": {"Tauc gap, between like materials": "an error in a change of 29%, against a bar of 9% and 24% for predicting no change"}}, "atoms_in_the_cell": {"Ge": 14, "Te": 86}, "density_g_per_cm3": 5.61, "youngs_modulus_gpa": null, "mean_coordination": 2.44, "mean_bond_length_angstrom": 2.752, "formation_energy_ev_per_atom": 0.087, "refractive_index": null, "tauc_gap_ev": 0.688, "bulk_modulus_gpa": null, "shear_modulus_gpa": null, "hse06_gap_between_levels_at_gamma_ev": null, "failures": ["It gave no response to a field. As VASP had left it, its gap in r²SCAN is under 0.25 eV, which is too narrow for a finite field."], "structure_from_the_learned_potential": {"cubic_cell_side_angstrom": 15.024, "positions_angstrom": {"Ge": [[0.203, 6.585, 5.809], [8.75, 14.866, 7.919], [4.064, 4.144, 13.069], [11.149, 2.367, 1.567], [12.357, 10.073, 0.164], [5.948, 11.364, 14.884], [11.519, 5.032, 12.933], [5.942, 2.14, 10.54], [8.385, 9.658, 13.345], [4.018, 11.524, 9.149], [7.821, 3.112, 13.619], [11.191, 1.412, 13.21], [3.021, 6.467, 8.119], [3.398, 11.07, 2.537]], "Te": [[3.517, 10.4, 0.027], [5.824, 1.357, 3.271], [13.599, 4.616, 11.246], [3.214, 7.77, 10.326], [3.145, 11.655, 11.604], [1.399, 4.581, 8.738], [0.401, 9.642, 9.689], [1.731, 4.555, 1.287], [6.621, 11.361, 12.392], [11.0, 3.868, 3.668], [2.827, 2.018, 3.414], [4.746, 1.394, 7.108], [9.914, 13.65, 2.763], [7.834, 11.309, 9.01], [5.922, 4.625, 11.32], [10.862, 10.396, 12.777], [5.887, 13.318, 8.723], [9.892, 3.303, 11.667], [5.236, 5.241, 7.505], [12.986, 14.248, 14.856], [6.08, 13.744, 0.964], [7.312, 2.295, 8.335], [2.103, 2.736, 12.147], [14.534, 11.861, 1.987], [12.853, 14.649, 7.804], [13.968, 7.178, 3.595], [2.062, 0.629, 5.909], [8.125, 7.236, 12.327], [11.734, 8.165, 5.755], [10.839, 1.04, 9.136], [10.523, 12.553, 7.015], [1.936, 13.784, 14.392], [6.342, 5.306, 1.263], [4.62, 14.993, 13.592], [2.414, 7.942, 6.064], [0.284, 0.884, 14.901], [0.957, 4.08, 5.949], [2.287, 11.406, 7.234], [9.276, 6.975, 2.983], [12.551, 0.308, 2.435], [11.716, 12.276, 4.531], [3.035, 6.412, 13.826], [12.762, 7.404, 0.28], [9.968, 8.755, 8.948], [13.591, 6.854, 7.88], [7.412, 12.452, 3.306], [5.383, 9.294, 9.452], [14.752, 1.51, 8.844], [6.129, 14.524, 5.4], [10.811, 7.505, 11.33], [5.738, 7.256, 14.408], [9.163, 1.251, 0.268], [3.172, 13.719, 2.688], [13.253, 13.541, 11.56], [0.734, 13.676, 4.04], [13.103, 10.955, 8.791], [1.133, 10.073, 3.366], [12.741, 4.304, 6.93], [4.998, 5.528, 4.732], [12.764, 3.431, 14.875], [5.495, 9.494, 6.019], [8.919, 5.957, 6.174], [1.34, 7.295, 2.081], [13.706, 1.545, 11.462], [0.381, 4.848, 13.599], [3.592, 1.146, 10.173], [9.089, 0.878, 5.479], [7.885, 9.928, 0.866], [5.192, 9.322, 3.298], [11.818, 1.703, 5.334], [8.262, 10.564, 6.312], [10.412, 14.135, 11.65], [7.019, 3.671, 4.396], [1.336, 13.754, 11.519], [10.27, 9.529, 3.588], [14.718, 10.398, 13.892], [13.667, 10.183, 6.194], [7.741, 7.059, 8.456], [10.26, 4.373, 8.046], [5.182, 2.903, 0.115], [0.109, 3.173, 3.075], [14.462, 8.399, 11.942], [1.205, 13.793, 8.2], [10.107, 6.723, 0.33], [10.135, 12.791, 14.193], [7.208, 0.741, 12.356]]}}, "structure_relaxed_by_dft": {"cubic_cell_side_angstrom": 15.253, "positions_angstrom": {"Ge": [[0.254, 6.803, 5.966], [8.768, 0.169, 8.092], [4.032, 4.024, 13.49], [11.506, 2.267, 1.304], [12.545, 10.078, 0.187], [6.189, 11.587, 0.046], [11.562, 5.071, 13.08], [5.97, 2.173, 10.606], [8.502, 9.791, 13.603], [4.398, 11.815, 9.513], [7.891, 2.971, 13.649], [11.362, 1.394, 13.198], [3.136, 6.694, 8.386], [3.568, 11.195, 2.656]], "Te": [[3.712, 10.767, 0.077], [5.791, 1.352, 3.549], [13.461, 4.705, 11.134], [3.39, 7.977, 10.635], [3.512, 12.234, 11.942], [1.464, 4.766, 8.876], [0.532, 9.863, 9.964], [1.235, 4.39, 1.216], [6.886, 11.704, 12.787], [11.162, 3.831, 3.322], [2.431, 2.121, 3.447], [4.736, 1.713, 7.109], [10.14, 13.915, 2.735], [8.149, 11.4, 9.085], [5.871, 4.554, 11.675], [11.013, 10.452, 13.034], [6.277, 13.547, 8.886], [9.915, 3.333, 11.754], [5.152, 5.352, 7.478], [13.215, 14.456, 14.827], [6.368, 13.846, 1.392], [7.417, 2.56, 8.485], [1.901, 2.952, 12.518], [14.945, 11.803, 2.302], [12.818, 14.824, 7.751], [14.305, 7.302, 3.683], [2.082, 0.866, 5.981], [8.076, 7.409, 12.619], [12.085, 8.467, 5.8], [11.044, 1.115, 9.246], [10.61, 12.914, 6.982], [1.901, 14.149, 14.622], [6.525, 5.293, 1.571], [4.524, 0.093, 13.791], [2.378, 8.228, 6.413], [0.201, 1.032, 14.85], [1.082, 4.321, 6.169], [2.412, 11.496, 7.873], [9.703, 7.162, 3.315], [12.81, 0.143, 2.231], [11.871, 12.602, 4.53], [3.146, 6.275, 14.454], [12.855, 7.415, 0.29], [9.905, 8.687, 8.941], [13.789, 6.991, 7.966], [7.661, 12.652, 3.583], [5.63, 9.504, 9.802], [14.916, 1.494, 8.811], [6.176, 14.755, 5.609], [10.542, 7.512, 11.402], [5.559, 7.427, 0.153], [9.499, 1.114, 15.249], [3.245, 13.802, 2.978], [13.492, 13.809, 11.601], [0.762, 13.588, 4.23], [13.488, 11.132, 8.956], [1.412, 9.967, 3.438], [12.925, 4.509, 6.87], [5.445, 5.685, 4.248], [13.051, 3.495, 14.872], [5.679, 9.7, 6.247], [8.911, 5.91, 6.306], [1.515, 6.949, 2.321], [14.034, 1.35, 11.434], [0.489, 5.68, 12.397], [3.749, 1.119, 9.691], [9.158, 0.956, 5.537], [7.955, 9.813, 0.904], [5.389, 9.474, 3.536], [11.826, 1.868, 5.232], [8.409, 10.621, 6.36], [10.55, 14.366, 11.715], [7.221, 3.594, 4.831], [1.415, 14.065, 11.505], [10.585, 9.838, 3.705], [14.905, 10.244, 14.123], [13.926, 10.518, 6.319], [7.453, 6.958, 8.417], [10.521, 4.615, 8.16], [5.018, 2.394, 0.092], [15.077, 3.161, 3.275], [14.36, 8.45, 12.046], [1.307, 14.043, 8.471], [10.199, 6.774, 0.611], [10.377, 12.96, 14.289], [7.232, 0.638, 12.31]]}}, "structure_as_vasp_had_left_it": {"cubic_cell_side_angstrom": 15.263, "positions_angstrom": {"Ge": [[0.234, 6.714, 5.846], [8.768, 0.158, 8.105], [4.136, 4.079, 13.492], [11.358, 2.375, 1.418], [12.531, 10.206, 0.18], [6.176, 11.526, 0.019], [11.662, 5.083, 12.991], [5.986, 2.171, 10.616], [8.528, 9.814, 13.545], [4.26, 11.756, 9.441], [7.867, 3.015, 13.724], [11.281, 1.439, 13.314], [3.144, 6.693, 8.21], [3.49, 11.16, 2.63]], "Te": [[3.707, 10.661, 0.066], [5.883, 1.27, 3.512], [13.692, 4.7, 11.145], [3.313, 7.977, 10.452], [3.262, 12.026, 11.846], [1.554, 4.782, 8.893], [0.344, 9.819, 9.953], [1.607, 4.534, 1.209], [6.817, 11.648, 12.761], [11.161, 3.865, 3.539], [2.681, 2.068, 3.507], [4.816, 1.761, 7.092], [10.145, 13.885, 2.813], [8.041, 11.524, 9.054], [5.899, 4.581, 11.609], [11.025, 10.55, 13.015], [6.124, 13.569, 8.971], [9.921, 3.355, 11.79], [5.27, 5.477, 7.377], [13.084, 14.456, 14.91], [6.319, 13.818, 1.322], [7.451, 2.588, 8.499], [2.063, 2.673, 12.733], [14.899, 12.028, 2.182], [12.84, 14.848, 7.852], [14.234, 7.257, 3.586], [2.172, 0.756, 5.973], [8.236, 7.394, 12.559], [12.046, 8.361, 5.819], [11.025, 1.138, 9.318], [10.608, 12.886, 7.025], [1.864, 14.164, 14.597], [6.498, 5.147, 1.549], [4.428, 0.187, 13.818], [2.373, 8.154, 6.184], [0.069, 0.956, 14.959], [1.032, 4.218, 6.158], [2.397, 11.485, 7.678], [9.677, 7.144, 3.211], [12.709, 0.26, 2.334], [11.948, 12.525, 4.614], [3.198, 6.393, 14.269], [12.886, 7.523, 0.239], [10.009, 8.803, 8.986], [13.86, 6.971, 7.928], [7.618, 12.646, 3.569], [5.587, 9.502, 9.763], [14.964, 1.419, 8.948], [6.21, 14.709, 5.607], [10.762, 7.595, 11.447], [5.663, 7.304, 0.04], [9.368, 1.155, 0.1], [3.284, 13.79, 2.894], [13.428, 13.86, 11.74], [0.81, 13.694, 4.2], [13.32, 11.139, 8.939], [1.212, 10.066, 3.352], [13.016, 4.411, 7.022], [5.376, 5.633, 4.358], [12.981, 3.535, 15.016], [5.716, 9.67, 6.143], [9.053, 5.846, 6.314], [1.367, 7.233, 2.067], [13.903, 1.489, 11.509], [0.346, 4.847, 13.265], [3.79, 1.081, 9.633], [9.216, 0.922, 5.549], [8.04, 9.849, 0.843], [5.381, 9.467, 3.443], [11.881, 1.813, 5.356], [8.416, 10.737, 6.294], [10.496, 14.419, 11.782], [7.22, 3.57, 4.79], [1.381, 14.066, 11.498], [10.551, 9.803, 3.735], [14.852, 10.518, 14.088], [13.866, 10.451, 6.335], [7.717, 7.199, 8.367], [10.569, 4.605, 8.255], [5.21, 2.585, 0.167], [0.112, 3.28, 3.243], [14.526, 8.505, 12.152], [1.252, 13.969, 8.443], [10.208, 6.924, 0.492], [10.261, 12.995, 14.338], [7.193, 0.674, 12.382]]}}, "notes_on_the_results": {"why_null": "Values of hse06_gap_between_levels_at_gamma_ev and refractive_index that aren't known to be sound are left out. Values of youngs_modulus_gpa, bulk_modulus_gpa and shear_modulus_gpa that aren't known to be sound are left out."}, "run_times": ["melt and quench on a learned NEP in LAMMPS, and an anneal on PET-MAD-S 1.6, 6 runs (100 atoms): 632 to 961 s each on 4 vCPUs (AMD EPYC, Intel Xeon).", "r²SCAN+rVV10 relaxation in our DFT code, 6 runs (100 atoms): 85 to 532 s each on 8 vCPUs (AMD EPYC, Intel Xeon).", "r²SCAN optical spectrum and HSE06 levels in our DFT code, 6 runs (100 atoms): 245 to 611 s each on 16 vCPUs (Intel Xeon)."]}